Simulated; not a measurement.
{"formula": "Ti3RuO8", "space_group": "Immm", "property": "vacancy", "of": {"defect": "O vacancy", "site": ["O", "8m", 0.2426, 0, 0.1994], "charge": 0}, "method": {"name": "r²SCAN supercell, relaxed in a fixed cell", "program": "dft", "known_error": "In 25 pure metals the vacancy's energy was 0.3 eV from the measured one on average and up to 1.1 eV off, and O's in twelve oxides 0.8 eV and up to 1.9; no alloy or metallic compound was checked, and of magnetic compounds only two oxides, whose O vacancies were 0.3 and 0.9 eV too high."}, "notes": ["Those differ slightly, which adds to the error of any difference between the runs, and can by itself fail a check.", "It is in an antiferromagnetic supercell of 96 atoms that repeats every 11.0 Å.", "In the compound the chemical potential of O is at most its element's, and wherever it is lower, the vacancy costs less by as much.", "An element's sites are numbered in the order in which the structure lists them.", "The remaining notes are on the crystal's structure and ground state.", "Without a U, r²SCAN can turn an insulating oxide or halide with moments into a metal.", "r²SCAN can give a metal moments that are too large, or that the real one lacks, and can choose the wrong order."], "caution": "The crystal's structure or ground state is in some doubt; see the notes after the results.", "values": {"formation_energy_with_its_atom_put_in_its_element_eV": 3.68, "the_same_with_no_atom_moved_eV": 4.83, "element_as": "O₂ molecules", "change_of_net_moment_muB": 0.1}, "structure": {"cell": {"a": 5.95, "b": 6.478, "c": 6.536}, "sites": [["Ti", "2a", 0, 0, 0], ["Ti", "4f", 0.2461, 0.5, 0], ["Ru", "2b", 0, 0.5, 0.5], ["O", "4g", 0, 0.3064, 0], ["O", "4h", 0, 0.1983, 0.5], ["O", "8m", 0.2426, 0, 0.1994]], "relaxed_in": "r²SCAN", "starting_structure": "an ordered model of a disordered alloy, made by putting other elements into a structure from the Materials Project or the Crystallography Open Database and relaxing it with the learned potential PET-OMat"}, "ground_state": {"method": "r²SCAN", "program": "dft", "energy_above_hull_meV_per_atom": 46, "magnetic_order": "antiferromagnetic"}, "notes_on_the_results": {"notes": ["Of the sites that DFT relaxed, the cheapest is O3.", "Relaxing moves the nearest atoms: 2 Ti by 0.28 Å outwards on average; 1 Ru by 0.02 Å inwards.", "The vacancy is set against the supercell relaxed without it, which lies 0.08 eV under the undistorted crystal. A learned potential (PET-OMat) gave DFT its first guesses. It finds the crystal itself ready to distort, as DFT does, so it didn't look for other minima, and one may be lower. DFT also started from the undistorted crystal, and that gave the form that counts. Also relaxed: O1, 0.11 eV higher (its largest move is Ti's 0.29 Å); O3 from its first guess, 0.16 eV higher (its largest move is Ti's 0.32 Å); O2, 0.38 eV higher (its largest move is Ti's 0.29 Å). Part of that comparison is only on the relaxation's coarser k-points.", "The remaining notes are on the crystal's structure and ground state.", "The ground state leaves out spin–orbit coupling, which is strong on Ru, and can change or remove the moments, and with them the order and any gap."]}, "run_times": {"this_property": ["The learned potential PET-OMat, relaxations of a supercell with a vacancy (95 atoms, 3 defect positions): 91 s on 16 vCPUs (AMD EPYC).", "r²SCAN relaxation in a fixed cell, 5 runs (16 k-points, spin-polarised): from 2.0 min (95 atoms, 7 steps) to 4.1 min (95 atoms, 11 steps) on 16 vCPUs (AMD EPYC), summing to 17 min.", "r²SCAN single point, 6 runs (spin-polarised): from 42 s (24 atoms, 768 k-points) to 10 min (96 atoms, 192 k-points) on 16 vCPUs (AMD EPYC), summing to 17 min.", "r²SCAN single point (24 atoms, 64 k-points, spin-polarised): 32 s on 4 vCPUs (AMD EPYC).", "r²SCAN single point (95 atoms, 192 k-points, spin-polarised): 8.0 min on 32 vCPUs (AMD EPYC).", "r²SCAN single point (95 atoms, 192 k-points, spin-polarised): 73 min on 16 vCPUs (AMD EPYC).", "Together these used 33 vCPU-hours.", "Its runs, timed or not, include those on the perfect crystal, but not any shared ones behind its element's energy."]}}